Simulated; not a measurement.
{"formula": "YMg2Pt4Al", "space_group": "R-3m", "property": "Bader charges", "method": {"name": "r²SCAN, with Bader's analysis of the density", "program": "our DFT code", "known_error": "In our tests on over 100 crystals, our DFT code's and VASP's mean charges of an element differed by 0.01 e in the median, and by about 0.3 e at most, in perchlorates, where our DFT code's match a calculation with all the electrons."}, "notes": ["Sites are numbered by element in the order of the structure's list, and are given only where an element's atoms differ by 0.05 e or more.", "A Bader charge is not an oxidation state: in a salt it's usually smaller, and in an alloy it also counts how the atoms share the space.", "Our own script averages the atoms' charges, and gives any maximum of the density on a bond between two like atoms of a non-metal or metalloid to those atoms.", "Electrons between the atoms, as in an electride, count as an atom's unless the density has a maximum there.", "The values leave out spin–orbit coupling."], "structure": {"cell": {"a": 4.462, "c": 23.65}, "sites": [["Y", "3a", 0, 0, 0], ["Mg", "6c", 0, 0, 0.2457], ["Pt", "6c", 0, 0, 0.1316], ["Pt", "6c", 0, 0, 0.3952], ["Al", "3b", 0, 0, 0.5]], "relaxed_in": "r²SCAN", "starting_structure": "a calculated one from the Alexandria database"}, "values": {"mean_charges_e": {"Y": 1.81, "Mg": 1.61, "Pt": -1.79, "Al": 2.12}, "charges_of_unlike_sites_e": {"Pt1": -1.56, "Pt2": -2.02}, "mean_basin_volumes_Å3": {"Y": 14.1, "Mg": 5.3, "Pt": 26.5, "Al": 5.3}}, "ground_state": {"method": "r²SCAN", "program": "our DFT code", "energy_above_hull_meV_per_atom": 79, "magnetic_order": "none"}, "run_times": {"this_property": ["Our DFT code, r²SCAN single point with Bader charges (8 atoms, 864 k-points): 20 s on 4 vCPUs (AMD EPYC)."]}}